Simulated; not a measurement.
{"formula": "BaNb(PO4)2", "space_group": "C2/m", "property": "magnetic ground state among collinear orders", "method": {"name": "r²SCAN", "program": "dft", "known_error": "On insulators without a U in our tests, it told rightly whether a magnet has a net moment or is an antiferromagnet in 124 of 135, missed measured ordered moments by 0.4 μB on average, and gave an order to 9 of 22 that really have none. Its competing phases and elements may have used one too. Put on one zero, their energies agreed within 0.13 meV per atom in nine of ten, but about one magnetic run in fifty ended in another state."}, "notes": ["The moments are spins alone, and a site's is that within a sphere whose radius is about 0.4 of its atom's shortest bond. That holds only a third to three quarters of a 4d or 5d ion's spin."], "caution": "Some of these results are doubtful; see the notes after them.", "values": {"magnetic_order": "antiferromagnetic", "kind_of_order_is_decided_in_this_method": true, "net_moment_μB_per_formula_unit": 0.0, "site_moments_μB": {"Nb": [0.46, -0.46]}, "list_of_orders": [{"order": "the ground state's order (spins opposed in half of the Nb–Nb pairs at 4.97 Å and all at 7.91 Å)", "energy_meV_per_magnetic_atom": -10.9}, {"order": "spins opposed in half of the Nb–Nb pairs at 4.97 Å and none at 7.91 Å", "energy_meV_per_magnetic_atom": -10.8}, {"order": "spins opposed in none of the Nb–Nb pairs at 4.97 Å and all at 7.91 Å", "energy_meV_per_magnetic_atom": -0.1}, {"order": "parallel spins", "energy_meV_per_magnetic_atom": 0}, {"order": "spins opposed in all of the Nb–Nb pairs at 4.97 Å and all at 7.91 Å", "energy_meV_per_magnetic_atom": 0.1}]}, "structure": {"cell": {"a": 8.402, "b": 5.304, "c": 7.913, "beta": 95.05}, "sites": [["Ba", "2a", 0, 0, 0], ["Nb", "2c", 0, 0, 0.5], ["P", "4i", 0.3668, 0, 0.7167], ["O", "4i", 0.2285, 0, 0.5732], ["O", "4i", 0.3106, 0, 0.8927], ["O", "8j", 0.0331, 0.2607, 0.3081]], "relaxed_in": "r²SCAN", "starting_structure": "a calculated one, made by putting other elements into a structure from the Materials Project or the Crystallography Open Database and relaxing it with the learned potential PET-OMat"}, "ground_state": {"method": "r²SCAN", "program": "dft", "energy_above_hull_meV_per_atom": 13}, "notes_on_the_results": {"notes": ["By their coarse meshes of k-points, the list's energies can be several meV off.", "Spins are opposed in half of the Nb–Nb pairs at 4.97 Å and in all at 5.30 Å. The spins form alternating (1 1 −1) layers, 4.0 Å apart.", "This is the lowest state found from seven collinear starts. The list's distances and energies, per Nb, are from rougher runs with fewer k-points, on the structure relaxed from parallel spins. With the full k-points, and relaxed only where that promised a gain, this state lies 10.9 meV per Nb below parallel spins. Relaxing this order promised next to no gain, so its structure is the one to which the parallel start relaxed. The list leaves out further states, from +0.2 up.", "Without a U, the gap in r²SCAN of a compound with moments on an open d shell can be several times too narrow."]}}